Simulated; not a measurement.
{"series": "interstitial H in a stack of Al₂O₃ on In-terminated InP(001), by its depth at interface 2, the lower cation-terminated (001) face of InP under Al₂O₃", "what_changes": "its depth, and with it the local bonds and strain, and the potential of any built-in field, which in a glass is an accident of this small cell", "about": "These values are gathered from the members' own records, and the series may have further members that aren't given here. A pair of members is compared in the methods that have both. The methods disagree on it if two put it in opposite orders, each by more than any stated margin, and it's otherwise too close to tell if one is within that margin. Signs are counted likewise. A percentage is null where the mean size is within the margin. Agreement between methods doesn't show that they're right.", "quantities": [{"quantity": "the formation energy of charge 0, in eV, with atoms exchanged with their elements", "methods_and_checks": ["Plane-wave PAW DFT, with waves that fade out about a cutoff of 510 eV and end at 561, the one k-point (¼, ¼, ¼) and 0.01 eV of Gaussian smearing. The meta-GGA r²SCAN and the screened hybrid HSE06 each relaxed all the atoms, at a fixed lattice. Each cell is a periodic stack of 200 to 350 atoms or so, and a charge's images are corrected for in a model of layered dielectrics. Each charge has the lowest form that a search found near that site with the charge kept at the defect. Where a level lies outside the stack's gap, one of its charges is only metastable, and may lie several eV over a form that gives its carrier to the bands. A layer's band edges are calculated apart, in the same functional on a k-mesh, and lined up by the potential at its inner atoms. They are the bulk material's, and lack a thin layer's confinement, though a monolayer's are those of the lone sheet. A crystal's have r²SCAN's shift from spin–orbit coupling, which nothing else has, and a glass's lie in the tails of its bands. Against 10 measured levels of dangling bonds at Si and SiC under SiO₂, HSE06 was 0.58 eV off on average (28% of the gap). That failed our check, as it did no better between like cases than predicting no change. On Si its +1/0 levels were on average 0.31 eV too low (28%), and its 0/−1 levels 0.13 eV too high (12%). On SiC those of a C adatom over a second-layer C, which may not be the measured centre, were 2.01 eV too high (62%). Against 46 measured levels of main-group defects in bulk crystals, placed in the middle of such stacks' channels, HSE06 gave a value for 43, and was 0.13 eV off on average (7% of the gap). That missed our marks, but beat predicting no change between like cases. Against 24 measured levels of transition metals placed likewise, HSE06 was 0.18 eV off on average (13% of the gap). That passed our check. Against 9 measured levels in insulators, which are less surely assigned, HSE06 gave a value for 7, and was 0.54 eV off on average (8% of the insulator's calculated gap), mostly too low. That missed our marks, but beat predicting no change between like cases. Against 36 measured valence offsets at insulators, HSE06 was 0.73 eV off on average (36% of their size), mostly too low. That missed our marks, but beat predicting no change between like cases. HSE06's isotropic hyperfine couplings were a median of 22% from 9 measured ones. That missed our marks, but beat predicting no change between like cases. On Al₂O₃ on In-terminated InP(001): The disorder of so small a cell leaves a built-in field of about 0.5 V/nm in the film, in HSE06, which shifts its levels with depth."], "members": [{"member": "4.4 Å into the amorphous Al₂O₃ from interface 1, the upper cation-terminated (001) face of InP under Al₂O₃ (started beside O255)", "note": "Its own record counts from the other face of InP, whose edge differs by -0.17 eV in HSE06.", "HSE06": 2.32, "HISS": 2.3, "r²SCAN": 2.21}, {"member": "0.7 Å into the amorphous Al₂O₃ from interface 2, the lower cation-terminated (001) face of InP under Al₂O₃ (started beside O124)", "note": "In HSE06 these atoms have left their sites in the clean stack, by up to 1.6 Å: in charge +1, Al206. The energies and levels of such a charge include that rearrangement. In HSE06's charge 0 the H is no atom or hydride, but still a proton on an anion, and each electron beyond charge +1 lies on the stack's own atoms beside it.", "HSE06": 0.89, "HISS": 0.97, "r²SCAN": 0.9}, {"member": "0.3 Å into the InP from interface 2, the lower cation-terminated (001) face of InP under Al₂O₃ (started beside O175)", "note": "In HSE06's charge +1 and 0 the stack has rebonded well beyond the defect, and an atom over 5 Å away has moved by over 1 Å. Its energy and levels include that rearrangement. In HSE06's charge 0 and −1 the H is no atom or hydride, but still a proton on an anion, and each electron beyond charge +1 lies on the stack's own atoms beside it. A cell of twice the area moves HSE06's energy of charge −1 by +0.18 eV, so the values aren't converged to better than that.", "HSE06": 0.08, "HISS": 0.27, "r²SCAN": 0.08}, {"member": "1.5 Å into the InP from interface 2, the lower cation-terminated (001) face of InP under Al₂O₃ (started beside P14)", "HSE06": 1.09, "HISS": 1.15, "r²SCAN": 1.05}, {"member": "1.7 Å into the InP from interface 2, the lower cation-terminated (001) face of InP under Al₂O₃ (started beside P25)", "HSE06": 0.87, "HISS": 0.9, "r²SCAN": 0.87}, {"member": "6.1 Å into the InP from interface 2, the lower cation-terminated (001) face of InP under Al₂O₃ (started beside P46)", "HSE06": 1.61, "HISS": 1.7, "r²SCAN": 1.55}], "agreement": {"margin": 0.05, "all methods": {"on_each_member's_sign": {"agree": 6, "disagree": 0}, "on_each_pair's_order": {"agree": 14, "disagree": 0, "too_close_to_tell": 1}}, "HISS against HSE06": {"on_each_member's_sign": {"agree": 6, "disagree": 0}, "on_each_pair's_order": {"agree": 14, "disagree": 0, "too_close_to_tell": 1}, "mean_difference": 0.0717, "mean_absolute_difference_as_percent_of_the_mean_size": 6.9, "mean_absolute_difference_in_changes_between_members_as_percent_of_their_mean_size": 9.2}, "r²SCAN against HSE06": {"on_each_member's_sign": {"agree": 6, "disagree": 0}, "on_each_pair's_order": {"agree": 14, "disagree": 0, "too_close_to_tell": 1}, "mean_difference": -0.0333, "mean_absolute_difference_as_percent_of_the_mean_size": 3.2, "mean_absolute_difference_in_changes_between_members_as_percent_of_their_mean_size": 6.0}}}, {"quantity": "the level 0/−1, in eV over the valence edge of InP", "methods_and_checks": ["Plane-wave PAW DFT, with waves that fade out about a cutoff of 510 eV and end at 561, the one k-point (¼, ¼, ¼) and 0.01 eV of Gaussian smearing. The meta-GGA r²SCAN and the screened hybrid HSE06 each relaxed all the atoms, at a fixed lattice. Each cell is a periodic stack of 200 to 350 atoms or so, and a charge's images are corrected for in a model of layered dielectrics. Each charge has the lowest form that a search found near that site with the charge kept at the defect. Where a level lies outside the stack's gap, one of its charges is only metastable, and may lie several eV over a form that gives its carrier to the bands. A layer's band edges are calculated apart, in the same functional on a k-mesh, and lined up by the potential at its inner atoms. They are the bulk material's, and lack a thin layer's confinement, though a monolayer's are those of the lone sheet. A crystal's have r²SCAN's shift from spin–orbit coupling, which nothing else has, and a glass's lie in the tails of its bands. Against 10 measured levels of dangling bonds at Si and SiC under SiO₂, HSE06 was 0.58 eV off on average (28% of the gap). That failed our check, as it did no better between like cases than predicting no change. On Si its +1/0 levels were on average 0.31 eV too low (28%), and its 0/−1 levels 0.13 eV too high (12%). On SiC those of a C adatom over a second-layer C, which may not be the measured centre, were 2.01 eV too high (62%). Against 46 measured levels of main-group defects in bulk crystals, placed in the middle of such stacks' channels, HSE06 gave a value for 43, and was 0.13 eV off on average (7% of the gap). That missed our marks, but beat predicting no change between like cases. Against 24 measured levels of transition metals placed likewise, HSE06 was 0.18 eV off on average (13% of the gap). That passed our check. Against 9 measured levels in insulators, which are less surely assigned, HSE06 gave a value for 7, and was 0.54 eV off on average (8% of the insulator's calculated gap), mostly too low. That missed our marks, but beat predicting no change between like cases. Against 36 measured valence offsets at insulators, HSE06 was 0.73 eV off on average (36% of their size), mostly too low. That missed our marks, but beat predicting no change between like cases. HSE06's isotropic hyperfine couplings were a median of 22% from 9 measured ones. That missed our marks, but beat predicting no change between like cases. On Al₂O₃ on In-terminated InP(001): The disorder of so small a cell leaves a built-in field of about 0.5 V/nm in the film, in HSE06, which shifts its levels with depth."], "members": [{"member": "in charge 0, 4.4 Å into the amorphous Al₂O₃ from interface 1, the upper cation-terminated (001) face of InP under Al₂O₃; in charge −1, 5.1 Å into the amorphous Al₂O₃ from interface 1, the upper cation-terminated (001) face of InP under Al₂O₃ (started beside O255)", "note": "In HSE06 these two charges are never the lowest together. Its own record counts from the other face of InP, whose edge differs by -0.17 eV in HSE06.", "HSE06": 0.43, "HISS": 0.66, "TASK": 0.14, "r²SCAN": 0.17}, {"member": "in charge 0, 0.7 Å into the amorphous Al₂O₃ from interface 2, the lower cation-terminated (001) face of InP under Al₂O₃; in charge −1, 1.0 Å into the amorphous Al₂O₃ from interface 2, the lower cation-terminated (001) face of InP under Al₂O₃ (started beside O124)", "note": "In HSE06 these two charges are never the lowest together. In HSE06 these atoms have left their sites in the clean stack, by up to 1.6 Å: in charge +1, Al206. The energies and levels of such a charge include that rearrangement. In HSE06's charge 0 the H is no atom or hydride, but still a proton on an anion, and each electron beyond charge +1 lies on the stack's own atoms beside it.", "HSE06": 1.08, "HISS": 1.21, "TASK": 0.5, "r²SCAN": 0.69}, {"member": "in charge 0, 0.3 Å into the InP from interface 2, the lower cation-terminated (001) face of InP under Al₂O₃; in charge −1, 0.3 Å into the InP from interface 2, the lower cation-terminated (001) face of InP under Al₂O₃ (started beside O175)", "note": "In HSE06's charge +1 and 0 the stack has rebonded well beyond the defect, and an atom over 5 Å away has moved by over 1 Å. Its energy and levels include that rearrangement. In HSE06's charge 0 and −1 the H is no atom or hydride, but still a proton on an anion, and each electron beyond charge +1 lies on the stack's own atoms beside it. A cell of twice the area moves HSE06's energy of charge −1 by +0.18 eV, so the values aren't converged to better than that.", "HSE06": 1.72, "HISS": 1.93, "TASK": 1.78, "r²SCAN": 1.5}, {"member": "in charge 0, 1.5 Å into the InP from interface 2, the lower cation-terminated (001) face of InP under Al₂O₃; in charge −1, 1.9 Å into the InP from interface 2, the lower cation-terminated (001) face of InP under Al₂O₃ (started beside P14)", "note": "In HSE06 these two charges are never the lowest together.", "HSE06": 1.55, "HISS": 1.76, "TASK": 1.12, "r²SCAN": 1.24}, {"member": "in charge 0, 1.7 Å into the InP from interface 2, the lower cation-terminated (001) face of InP under Al₂O₃; in charge −1, 3.3 Å into the InP from interface 2, the lower cation-terminated (001) face of InP under Al₂O₃ (started beside P25)", "note": "In HSE06 these two charges are never the lowest together.", "HSE06": 1.32, "HISS": 1.57, "TASK": 1.25, "r²SCAN": 1.08}, {"member": "in charge 0, 6.1 Å into the InP from interface 2, the lower cation-terminated (001) face of InP under Al₂O₃; in charge −1, 7.9 Å into the InP from interface 2, the lower cation-terminated (001) face of InP under Al₂O₃ (started beside P46)", "note": "In HSE06 these two charges are never the lowest together.", "HSE06": 1.08, "HISS": 1.26, "TASK": 0.87, "r²SCAN": 0.82}], "agreement": {"margin": 0.05, "HISS against HSE06": {"on_each_member's_sign": {"agree": 6, "disagree": 0}, "on_each_pair's_order": {"agree": 14, "disagree": 0, "too_close_to_tell": 1}, "mean_difference": 0.202, "mean_absolute_difference_as_percent_of_the_mean_size": 16.9, "mean_absolute_difference_in_changes_between_members_as_percent_of_their_mean_size": 9.3}, "TASK against HSE06": {"on_each_member's_sign": {"agree": 6, "disagree": 0}, "on_each_pair's_order": {"agree": 13, "disagree": 1, "too_close_to_tell": 1}, "mean_difference": -0.253, "mean_absolute_difference_as_percent_of_the_mean_size": 22.8, "mean_absolute_difference_in_changes_between_members_as_percent_of_their_mean_size": 53.8}, "r²SCAN against HSE06": {"on_each_member's_sign": {"agree": 6, "disagree": 0}, "on_each_pair's_order": {"agree": 14, "disagree": 0, "too_close_to_tell": 1}, "mean_difference": -0.28, "mean_absolute_difference_as_percent_of_the_mean_size": 23.4, "mean_absolute_difference_in_changes_between_members_as_percent_of_their_mean_size": 13.1}}}, {"quantity": "the formation energy of charge −1, in eV, with atoms exchanged with their elements and the Fermi level at the valence edge of InP", "methods_and_checks": ["Plane-wave PAW DFT, with waves that fade out about a cutoff of 510 eV and end at 561, the one k-point (¼, ¼, ¼) and 0.01 eV of Gaussian smearing. The meta-GGA r²SCAN and the screened hybrid HSE06 each relaxed all the atoms, at a fixed lattice. Each cell is a periodic stack of 200 to 350 atoms or so, and a charge's images are corrected for in a model of layered dielectrics. Each charge has the lowest form that a search found near that site with the charge kept at the defect. Where a level lies outside the stack's gap, one of its charges is only metastable, and may lie several eV over a form that gives its carrier to the bands. A layer's band edges are calculated apart, in the same functional on a k-mesh, and lined up by the potential at its inner atoms. They are the bulk material's, and lack a thin layer's confinement, though a monolayer's are those of the lone sheet. A crystal's have r²SCAN's shift from spin–orbit coupling, which nothing else has, and a glass's lie in the tails of its bands. Against 10 measured levels of dangling bonds at Si and SiC under SiO₂, HSE06 was 0.58 eV off on average (28% of the gap). That failed our check, as it did no better between like cases than predicting no change. On Si its +1/0 levels were on average 0.31 eV too low (28%), and its 0/−1 levels 0.13 eV too high (12%). On SiC those of a C adatom over a second-layer C, which may not be the measured centre, were 2.01 eV too high (62%). Against 46 measured levels of main-group defects in bulk crystals, placed in the middle of such stacks' channels, HSE06 gave a value for 43, and was 0.13 eV off on average (7% of the gap). That missed our marks, but beat predicting no change between like cases. Against 24 measured levels of transition metals placed likewise, HSE06 was 0.18 eV off on average (13% of the gap). That passed our check. Against 9 measured levels in insulators, which are less surely assigned, HSE06 gave a value for 7, and was 0.54 eV off on average (8% of the insulator's calculated gap), mostly too low. That missed our marks, but beat predicting no change between like cases. Against 36 measured valence offsets at insulators, HSE06 was 0.73 eV off on average (36% of their size), mostly too low. That missed our marks, but beat predicting no change between like cases. HSE06's isotropic hyperfine couplings were a median of 22% from 9 measured ones. That missed our marks, but beat predicting no change between like cases. On Al₂O₃ on In-terminated InP(001): The disorder of so small a cell leaves a built-in field of about 0.5 V/nm in the film, in HSE06, which shifts its levels with depth."], "members": [{"member": "5.1 Å into the amorphous Al₂O₃ from interface 1, the upper cation-terminated (001) face of InP under Al₂O₃ (started beside O255)", "note": "Its own record counts from the other face of InP, whose edge differs by -0.17 eV in HSE06.", "HSE06": 2.75, "HISS": 2.96, "r²SCAN": 2.38}, {"member": "1.0 Å into the amorphous Al₂O₃ from interface 2, the lower cation-terminated (001) face of InP under Al₂O₃ (started beside O124)", "note": "In HSE06 these atoms have left their sites in the clean stack, by up to 1.6 Å: in charge +1, Al206. The energies and levels of such a charge include that rearrangement. In HSE06's charge 0 the H is no atom or hydride, but still a proton on an anion, and each electron beyond charge +1 lies on the stack's own atoms beside it.", "HSE06": 1.97, "HISS": 2.18, "r²SCAN": 1.59}, {"member": "0.3 Å into the InP from interface 2, the lower cation-terminated (001) face of InP under Al₂O₃ (started beside O175)", "note": "In HSE06's charge +1 and 0 the stack has rebonded well beyond the defect, and an atom over 5 Å away has moved by over 1 Å. Its energy and levels include that rearrangement. In HSE06's charge 0 and −1 the H is no atom or hydride, but still a proton on an anion, and each electron beyond charge +1 lies on the stack's own atoms beside it. A cell of twice the area moves HSE06's energy of charge −1 by +0.18 eV, so the values aren't converged to better than that.", "HSE06": 1.8, "HISS": 2.2, "r²SCAN": 1.58}, {"member": "1.9 Å into the InP from interface 2, the lower cation-terminated (001) face of InP under Al₂O₃ (started beside P14)", "HSE06": 2.64, "HISS": 2.9, "r²SCAN": 2.29}, {"member": "3.3 Å into the InP from interface 2, the lower cation-terminated (001) face of InP under Al₂O₃ (started beside P25)", "HSE06": 2.19, "HISS": 2.47, "r²SCAN": 1.95}, {"member": "7.9 Å into the InP from interface 2, the lower cation-terminated (001) face of InP under Al₂O₃ (started beside P46)", "HSE06": 2.69, "HISS": 2.96, "r²SCAN": 2.37}], "agreement": {"margin": 0.05, "all methods": {"on_each_member's_sign": {"agree": 6, "disagree": 0}, "on_each_pair's_order": {"agree": 12, "disagree": 0, "too_close_to_tell": 3}}, "HISS against HSE06": {"on_each_member's_sign": {"agree": 6, "disagree": 0}, "on_each_pair's_order": {"agree": 12, "disagree": 0, "too_close_to_tell": 3}, "mean_difference": 0.272, "mean_absolute_difference_as_percent_of_the_mean_size": 11.6, "mean_absolute_difference_in_changes_between_members_as_percent_of_their_mean_size": 15.9}, "r²SCAN against HSE06": {"on_each_member's_sign": {"agree": 6, "disagree": 0}, "on_each_pair's_order": {"agree": 12, "disagree": 0, "too_close_to_tell": 3}, "mean_difference": -0.313, "mean_absolute_difference_as_percent_of_the_mean_size": 13.4, "mean_absolute_difference_in_changes_between_members_as_percent_of_their_mean_size": 16.6}}}, {"quantity": "the level +1/0, in eV over the valence edge of InP", "methods_and_checks": ["Plane-wave PAW DFT, with waves that fade out about a cutoff of 510 eV and end at 561, the one k-point (¼, ¼, ¼) and 0.01 eV of Gaussian smearing. The meta-GGA r²SCAN and the screened hybrid HSE06 each relaxed all the atoms, at a fixed lattice. Each cell is a periodic stack of 200 to 350 atoms or so, and a charge's images are corrected for in a model of layered dielectrics. Each charge has the lowest form that a search found near that site with the charge kept at the defect. Where a level lies outside the stack's gap, one of its charges is only metastable, and may lie several eV over a form that gives its carrier to the bands. A layer's band edges are calculated apart, in the same functional on a k-mesh, and lined up by the potential at its inner atoms. They are the bulk material's, and lack a thin layer's confinement, though a monolayer's are those of the lone sheet. A crystal's have r²SCAN's shift from spin–orbit coupling, which nothing else has, and a glass's lie in the tails of its bands. Against 10 measured levels of dangling bonds at Si and SiC under SiO₂, HSE06 was 0.58 eV off on average (28% of the gap). That failed our check, as it did no better between like cases than predicting no change. On Si its +1/0 levels were on average 0.31 eV too low (28%), and its 0/−1 levels 0.13 eV too high (12%). On SiC those of a C adatom over a second-layer C, which may not be the measured centre, were 2.01 eV too high (62%). Against 46 measured levels of main-group defects in bulk crystals, placed in the middle of such stacks' channels, HSE06 gave a value for 43, and was 0.13 eV off on average (7% of the gap). That missed our marks, but beat predicting no change between like cases. Against 24 measured levels of transition metals placed likewise, HSE06 was 0.18 eV off on average (13% of the gap). That passed our check. Against 9 measured levels in insulators, which are less surely assigned, HSE06 gave a value for 7, and was 0.54 eV off on average (8% of the insulator's calculated gap), mostly too low. That missed our marks, but beat predicting no change between like cases. Against 36 measured valence offsets at insulators, HSE06 was 0.73 eV off on average (36% of their size), mostly too low. That missed our marks, but beat predicting no change between like cases. HSE06's isotropic hyperfine couplings were a median of 22% from 9 measured ones. That missed our marks, but beat predicting no change between like cases. On Al₂O₃ on In-terminated InP(001): The disorder of so small a cell leaves a built-in field of about 0.5 V/nm in the film, in HSE06, which shifts its levels with depth."], "members": [{"member": "in charge +1, 6.0 Å into the amorphous Al₂O₃ from interface 1, the upper cation-terminated (001) face of InP under Al₂O₃; in charge 0, 4.4 Å into the amorphous Al₂O₃ from interface 1, the upper cation-terminated (001) face of InP under Al₂O₃ (started beside O255)", "note": "In HSE06 these two charges are never the lowest together. Its own record counts from the other face of InP, whose edge differs by -0.17 eV in HSE06.", "HSE06": 4.26, "HISS": 4.43, "TASK": 4.0, "r²SCAN": 3.78}, {"member": "in charge +1, 2.8 Å into the amorphous Al₂O₃ from interface 2, the lower cation-terminated (001) face of InP under Al₂O₃; in charge 0, 0.7 Å into the amorphous Al₂O₃ from interface 2, the lower cation-terminated (001) face of InP under Al₂O₃ (started beside O124)", "note": "In HSE06 these two charges are never the lowest together. In HSE06 these atoms have left their sites in the clean stack, by up to 1.6 Å: in charge +1, Al206. The energies and levels of such a charge include that rearrangement. In HSE06's charge 0 the H is no atom or hydride, but still a proton on an anion, and each electron beyond charge +1 lies on the stack's own atoms beside it.", "HSE06": 2.54, "HISS": 2.91, "TASK": 2.07, "r²SCAN": 2.16}, {"member": "in charge +1, 0.3 Å into the InP from interface 2, the lower cation-terminated (001) face of InP under Al₂O₃; in charge 0, 0.3 Å into the InP from interface 2, the lower cation-terminated (001) face of InP under Al₂O₃ (started beside O175)", "note": "In HSE06's charge +1 and 0 the stack has rebonded well beyond the defect, and an atom over 5 Å away has moved by over 1 Å. Its energy and levels include that rearrangement. In HSE06's charge 0 and −1 the H is no atom or hydride, but still a proton on an anion, and each electron beyond charge +1 lies on the stack's own atoms beside it. A cell of twice the area moves HSE06's energy of charge −1 by +0.18 eV, so the values aren't converged to better than that.", "HSE06": 1.6, "HISS": 1.91, "TASK": 1.55, "r²SCAN": 1.29}, {"member": "in charge +1, 1.5 Å into the InP from interface 2, the lower cation-terminated (001) face of InP under Al₂O₃; in charge 0, 1.5 Å into the InP from interface 2, the lower cation-terminated (001) face of InP under Al₂O₃ (started beside P14)", "note": "In HSE06 these two charges are never the lowest together.", "HSE06": 1.77, "HISS": 2.06, "TASK": 1.71, "r²SCAN": 1.44}, {"member": "in charge +1, 1.6 Å into the InP from interface 2, the lower cation-terminated (001) face of InP under Al₂O₃; in charge 0, 1.7 Å into the InP from interface 2, the lower cation-terminated (001) face of InP under Al₂O₃ (started beside P25)", "note": "In HSE06 these two charges are never the lowest together.", "HSE06": 1.52, "HISS": 1.82, "TASK": 1.38, "r²SCAN": 1.2}, {"member": "in charge +1, 5.5 Å into the InP from interface 2, the lower cation-terminated (001) face of InP under Al₂O₃; in charge 0, 6.1 Å into the InP from interface 2, the lower cation-terminated (001) face of InP under Al₂O₃ (started beside P46)", "note": "In HSE06 these two charges are never the lowest together.", "HSE06": 1.52, "HISS": 1.79, "TASK": 1.38, "r²SCAN": 1.2}], "agreement": {"margin": 0.05, "HISS against HSE06": {"on_each_member's_sign": {"agree": 6, "disagree": 0}, "on_each_pair's_order": {"agree": 14, "disagree": 0, "too_close_to_tell": 1}, "mean_difference": 0.285, "mean_absolute_difference_as_percent_of_the_mean_size": 12.9, "mean_absolute_difference_in_changes_between_members_as_percent_of_their_mean_size": 6.7}, "TASK against HSE06": {"on_each_member's_sign": {"agree": 6, "disagree": 0}, "on_each_pair's_order": {"agree": 14, "disagree": 0, "too_close_to_tell": 1}, "mean_difference": -0.187, "mean_absolute_difference_as_percent_of_the_mean_size": 8.5, "mean_absolute_difference_in_changes_between_members_as_percent_of_their_mean_size": 15.9}, "r²SCAN against HSE06": {"on_each_member's_sign": {"agree": 6, "disagree": 0}, "on_each_pair's_order": {"agree": 14, "disagree": 0, "too_close_to_tell": 1}, "mean_difference": -0.357, "mean_absolute_difference_as_percent_of_the_mean_size": 16.2, "mean_absolute_difference_in_changes_between_members_as_percent_of_their_mean_size": 6.1}}}, {"quantity": "the level +1/−1, in eV over the valence edge of InP", "methods_and_checks": ["Plane-wave PAW DFT, with waves that fade out about a cutoff of 510 eV and end at 561, the one k-point (¼, ¼, ¼) and 0.01 eV of Gaussian smearing. The meta-GGA r²SCAN and the screened hybrid HSE06 each relaxed all the atoms, at a fixed lattice. Each cell is a periodic stack of 200 to 350 atoms or so, and a charge's images are corrected for in a model of layered dielectrics. Each charge has the lowest form that a search found near that site with the charge kept at the defect. Where a level lies outside the stack's gap, one of its charges is only metastable, and may lie several eV over a form that gives its carrier to the bands. A layer's band edges are calculated apart, in the same functional on a k-mesh, and lined up by the potential at its inner atoms. They are the bulk material's, and lack a thin layer's confinement, though a monolayer's are those of the lone sheet. A crystal's have r²SCAN's shift from spin–orbit coupling, which nothing else has, and a glass's lie in the tails of its bands. Against 10 measured levels of dangling bonds at Si and SiC under SiO₂, HSE06 was 0.58 eV off on average (28% of the gap). That failed our check, as it did no better between like cases than predicting no change. On Si its +1/0 levels were on average 0.31 eV too low (28%), and its 0/−1 levels 0.13 eV too high (12%). On SiC those of a C adatom over a second-layer C, which may not be the measured centre, were 2.01 eV too high (62%). Against 46 measured levels of main-group defects in bulk crystals, placed in the middle of such stacks' channels, HSE06 gave a value for 43, and was 0.13 eV off on average (7% of the gap). That missed our marks, but beat predicting no change between like cases. Against 24 measured levels of transition metals placed likewise, HSE06 was 0.18 eV off on average (13% of the gap). That passed our check. Against 9 measured levels in insulators, which are less surely assigned, HSE06 gave a value for 7, and was 0.54 eV off on average (8% of the insulator's calculated gap), mostly too low. That missed our marks, but beat predicting no change between like cases. Against 36 measured valence offsets at insulators, HSE06 was 0.73 eV off on average (36% of their size), mostly too low. That missed our marks, but beat predicting no change between like cases. HSE06's isotropic hyperfine couplings were a median of 22% from 9 measured ones. That missed our marks, but beat predicting no change between like cases. On Al₂O₃ on In-terminated InP(001): The disorder of so small a cell leaves a built-in field of about 0.5 V/nm in the film, in HSE06, which shifts its levels with depth."], "members": [{"member": "in charge +1, 6.0 Å into the amorphous Al₂O₃ from interface 1, the upper cation-terminated (001) face of InP under Al₂O₃; in charge −1, 5.1 Å into the amorphous Al₂O₃ from interface 1, the upper cation-terminated (001) face of InP under Al₂O₃ (started beside O255)", "note": "Its own record counts from the other face of InP, whose edge differs by -0.17 eV in HSE06.", "HSE06": 2.35, "HISS": 2.55, "TASK": 2.07, "r²SCAN": 1.98}, {"member": "in charge +1, 2.8 Å into the amorphous Al₂O₃ from interface 2, the lower cation-terminated (001) face of InP under Al₂O₃; in charge −1, 1.0 Å into the amorphous Al₂O₃ from interface 2, the lower cation-terminated (001) face of InP under Al₂O₃ (started beside O124)", "note": "In HSE06 these atoms have left their sites in the clean stack, by up to 1.6 Å: in charge +1, Al206. The energies and levels of such a charge include that rearrangement. In HSE06's charge 0 the H is no atom or hydride, but still a proton on an anion, and each electron beyond charge +1 lies on the stack's own atoms beside it.", "HSE06": 1.81, "HISS": 2.06, "TASK": 1.28, "r²SCAN": 1.42}, {"member": "in charge +1, 1.5 Å into the InP from interface 2, the lower cation-terminated (001) face of InP under Al₂O₃; in charge −1, 1.9 Å into the InP from interface 2, the lower cation-terminated (001) face of InP under Al₂O₃ (started beside P14)", "HSE06": 1.66, "HISS": 1.91, "TASK": 1.41, "r²SCAN": 1.34}, {"member": "in charge +1, 1.6 Å into the InP from interface 2, the lower cation-terminated (001) face of InP under Al₂O₃; in charge −1, 3.3 Å into the InP from interface 2, the lower cation-terminated (001) face of InP under Al₂O₃ (started beside P25)", "HSE06": 1.42, "HISS": 1.69, "TASK": 1.31, "r²SCAN": 1.14}, {"member": "in charge +1, 5.5 Å into the InP from interface 2, the lower cation-terminated (001) face of InP under Al₂O₃; in charge −1, 7.9 Å into the InP from interface 2, the lower cation-terminated (001) face of InP under Al₂O₃ (started beside P46)", "HSE06": 1.3, "HISS": 1.53, "TASK": 1.13, "r²SCAN": 1.01}], "agreement": {"margin": 0.05, "HISS against HSE06": {"on_each_member's_sign": {"agree": 5, "disagree": 0}, "on_each_pair's_order": {"agree": 10, "disagree": 0}, "mean_difference": 0.24, "mean_absolute_difference_as_percent_of_the_mean_size": 14.1, "mean_absolute_difference_in_changes_between_members_as_percent_of_their_mean_size": 6.4}, "TASK against HSE06": {"on_each_member's_sign": {"agree": 5, "disagree": 0}, "on_each_pair's_order": {"agree": 8, "disagree": 1, "too_close_to_tell": 1}, "mean_difference": -0.268, "mean_absolute_difference_as_percent_of_the_mean_size": 15.7, "mean_absolute_difference_in_changes_between_members_as_percent_of_their_mean_size": 38.2}, "r²SCAN against HSE06": {"on_each_member's_sign": {"agree": 5, "disagree": 0}, "on_each_pair's_order": {"agree": 10, "disagree": 0}, "mean_difference": -0.33, "mean_absolute_difference_as_percent_of_the_mean_size": 19.3, "mean_absolute_difference_in_changes_between_members_as_percent_of_their_mean_size": 12.0}}}, {"quantity": "the formation energy of charge +1, in eV, with atoms exchanged with their elements and the Fermi level at the valence edge of InP", "methods_and_checks": ["Plane-wave PAW DFT, with waves that fade out about a cutoff of 510 eV and end at 561, the one k-point (¼, ¼, ¼) and 0.01 eV of Gaussian smearing. The meta-GGA r²SCAN and the screened hybrid HSE06 each relaxed all the atoms, at a fixed lattice. Each cell is a periodic stack of 200 to 350 atoms or so, and a charge's images are corrected for in a model of layered dielectrics. Each charge has the lowest form that a search found near that site with the charge kept at the defect. Where a level lies outside the stack's gap, one of its charges is only metastable, and may lie several eV over a form that gives its carrier to the bands. A layer's band edges are calculated apart, in the same functional on a k-mesh, and lined up by the potential at its inner atoms. They are the bulk material's, and lack a thin layer's confinement, though a monolayer's are those of the lone sheet. A crystal's have r²SCAN's shift from spin–orbit coupling, which nothing else has, and a glass's lie in the tails of its bands. Against 10 measured levels of dangling bonds at Si and SiC under SiO₂, HSE06 was 0.58 eV off on average (28% of the gap). That failed our check, as it did no better between like cases than predicting no change. On Si its +1/0 levels were on average 0.31 eV too low (28%), and its 0/−1 levels 0.13 eV too high (12%). On SiC those of a C adatom over a second-layer C, which may not be the measured centre, were 2.01 eV too high (62%). Against 46 measured levels of main-group defects in bulk crystals, placed in the middle of such stacks' channels, HSE06 gave a value for 43, and was 0.13 eV off on average (7% of the gap). That missed our marks, but beat predicting no change between like cases. Against 24 measured levels of transition metals placed likewise, HSE06 was 0.18 eV off on average (13% of the gap). That passed our check. Against 9 measured levels in insulators, which are less surely assigned, HSE06 gave a value for 7, and was 0.54 eV off on average (8% of the insulator's calculated gap), mostly too low. That missed our marks, but beat predicting no change between like cases. Against 36 measured valence offsets at insulators, HSE06 was 0.73 eV off on average (36% of their size), mostly too low. That missed our marks, but beat predicting no change between like cases. HSE06's isotropic hyperfine couplings were a median of 22% from 9 measured ones. That missed our marks, but beat predicting no change between like cases. On Al₂O₃ on In-terminated InP(001): The disorder of so small a cell leaves a built-in field of about 0.5 V/nm in the film, in HSE06, which shifts its levels with depth."], "members": [{"member": "6.0 Å into the amorphous Al₂O₃ from interface 1, the upper cation-terminated (001) face of InP under Al₂O₃ (started beside O255)", "note": "Its own record counts from the other face of InP, whose edge differs by -0.17 eV in HSE06.", "HSE06": -1.94, "HISS": -2.13, "r²SCAN": -1.57}, {"member": "2.8 Å into the amorphous Al₂O₃ from interface 2, the lower cation-terminated (001) face of InP under Al₂O₃ (started beside O124)", "note": "In HSE06 these atoms have left their sites in the clean stack, by up to 1.6 Å: in charge +1, Al206. The energies and levels of such a charge include that rearrangement. In HSE06's charge 0 the H is no atom or hydride, but still a proton on an anion, and each electron beyond charge +1 lies on the stack's own atoms beside it.", "HSE06": -1.65, "HISS": -1.94, "r²SCAN": -1.26}, {"member": "0.5 Å into the amorphous Al₂O₃ from interface 2, the lower cation-terminated (001) face of InP under Al₂O₃ (started beside O128)", "note": "In HSE06 these atoms have left their sites in the clean stack, by up to 1.9 Å: in charge +1, O128. The energies and levels of such a charge include that rearrangement. In HSE06's charge +1 the stack has rebonded well beyond the defect, and an atom over 5 Å away has moved by over 1 Å. Its energy and levels include that rearrangement.", "HSE06": -1.89, "HISS": -2.08, "r²SCAN": -1.55}, {"member": "0.3 Å into the InP from interface 2, the lower cation-terminated (001) face of InP under Al₂O₃ (started beside O175)", "note": "In HSE06's charge +1 and 0 the stack has rebonded well beyond the defect, and an atom over 5 Å away has moved by over 1 Å. Its energy and levels include that rearrangement. In HSE06's charge 0 and −1 the H is no atom or hydride, but still a proton on an anion, and each electron beyond charge +1 lies on the stack's own atoms beside it. A cell of twice the area moves HSE06's energy of charge −1 by +0.18 eV, so the values aren't converged to better than that.", "HSE06": -1.52, "HISS": -1.65, "r²SCAN": -1.22}, {"member": "1.5 Å into the InP from interface 2, the lower cation-terminated (001) face of InP under Al₂O₃ (started beside P14)", "HSE06": -0.68, "HISS": -0.91, "r²SCAN": -0.4}, {"member": "1.6 Å into the InP from interface 2, the lower cation-terminated (001) face of InP under Al₂O₃ (started beside P25)", "HSE06": -0.65, "HISS": -0.92, "r²SCAN": -0.33}, {"member": "5.5 Å into the InP from interface 2, the lower cation-terminated (001) face of InP under Al₂O₃ (started beside P46)", "HSE06": 0.09, "HISS": -0.09, "r²SCAN": 0.34}], "agreement": {"margin": 0.05, "all methods": {"on_each_member's_sign": {"agree": 6, "disagree": 1}, "on_each_pair's_order": {"agree": 18, "disagree": 0, "too_close_to_tell": 3}}, "HISS against HSE06": {"on_each_member's_sign": {"agree": 6, "disagree": 1}, "on_each_pair's_order": {"agree": 19, "disagree": 0, "too_close_to_tell": 2}, "mean_difference": -0.211, "mean_absolute_difference_as_percent_of_the_mean_size": 17.6, "mean_absolute_difference_in_changes_between_members_as_percent_of_their_mean_size": 7.3}, "r²SCAN against HSE06": {"on_each_member's_sign": {"agree": 7, "disagree": 0}, "on_each_pair's_order": {"agree": 18, "disagree": 0, "too_close_to_tell": 3}, "mean_difference": 0.321, "mean_absolute_difference_as_percent_of_the_mean_size": 26.7, "mean_absolute_difference_in_changes_between_members_as_percent_of_their_mean_size": 6.7}}}]}